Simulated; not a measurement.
{"formula": "BaAgAs", "space_group": "P6_3/mmc", "property": "Seebeck coefficient against doping and temperature", "of": {"carriers": "holes"}, "method": {"name": "Boltzmann equation at a constant relaxation time, on HSE06's bands with spin–orbit coupling, as our own script fitted them to its levels and r²SCAN's", "program": "The DFT code and BoltzTraP2 26.3.1", "known_error": "In our tests on 16 doped crystals with gaps under 1 eV in r²SCAN, it missed 66 measured coefficients by 20 μV/K in the median, and nine in ten by under 70. Our checks add no k-points between the lines that a note describes, so a value can occasionally be off by several times what they show, above all where many bands cross near an edge, as in a supercell."}, "notes": ["Each mass is that of one parabolic band with as many holes and the same conductivity or Seebeck coefficient. Those are of the holes alone, and count the undoped crystal's own among them.", "The values without an axis are for grains of all orientations side by side.", "While one sign of carrier conducts, the coefficient depends on how the relaxation time changes with energy, and not on its length. The second set of values has scattering in proportion to the density of states, which in doped crystals missed measurements by more, nearly always falling short, and sometimes had the wrong sign.", "Doping only moves the Fermi level in the static crystal's bands, which is crude at 10²¹ per cm³. Phonon drag and polarons are left out, and whether the crystal can be so doped or so heated isn't calculated."], "caution": "Some of these results are doubtful; see the notes after them.", "values": {"net_doping_per_cm3": [1e+18, 1e+19, 1e+20, 1e+21], "seebeck_coefficient_microvolt_per_K": {"300 K": [272, 124, 60, null], "600 K": [409, 232, 110, null], "900 K": [337, 303, 150, null]}, "seebeck_coefficient_with_scattering_by_density_of_states_microvolt_per_K": {"300 K": [196, 49, 26, null], "600 K": [304, 128, 48, null], "900 K": [315, 193, 71, null]}, "seebeck_coefficient_by_axis_microvolt_per_K": {"a": {"300 K": [270, 122, 61, null], "600 K": [407, 232, 111, null], "900 K": [338, 303, 151, null]}, "c": {"300 K": [304, 145, 52, null], "600 K": [424, 239, 99, null], "900 K": [326, 298, 135, null]}}, "conductivity_over_relaxation_time_1e18_per_ohm_m_s": {"300 K": [0.18, 1.4, 11, null], "600 K": [0.14, 1.3, 10, null], "900 K": [0.17, 1.1, 10, null]}, "conductivity_over_relaxation_time_by_axis_1e18_per_ohm_m_s": {"a": {"300 K": [0.25, 1.9, 15, null], "600 K": [0.19, 1.7, 14, null], "900 K": [0.24, 1.6, 14, null]}, "c": {"300 K": [0.037, 0.37, 2.9, null], "600 K": [0.034, 0.34, 2.8, null], "900 K": [0.046, 0.3, 2.6, null]}}, "undoped_seebeck_coefficient_microvolt_per_K": {"300 K": 55, "600 K": 147, "900 K": 126}, "undoped_seebeck_coefficient_with_scattering_by_density_of_states_microvolt_per_K": {"300 K": -251, "600 K": 274, "900 K": 273}, "undoped_seebeck_coefficient_by_axis_microvolt_per_K": {"a": {"300 K": 84, "600 K": 156, "900 K": 128}, "c": {"300 K": -255, "600 K": 58, "900 K": 106}}, "undoped_conductivity_over_relaxation_time_1e18_per_ohm_m_s": {"300 K": 2.4e-06, "600 K": 0.0057, "900 K": 0.11}, "undoped_conductivity_over_relaxation_time_by_axis_1e18_per_ohm_m_s": {"a": {"300 K": 3.3e-06, "600 K": 0.0078, "900 K": 0.16}, "c": {"300 K": 6.2e-07, "600 K": 0.0016, "900 K": 0.031}}, "undoped_carriers_of_each_sign_per_cm3": {"300 K": 7000000000000.0, "600 K": 2.7e+16, "900 K": 6.7e+17}, "fermi_level_below_the_valence_band_top_eV": {"300 K": [-0.01, 0.08, 0.25, null], "600 K": [-0.1, 0.03, 0.23, null], "900 K": [-0.2, -0.03, 0.2, null]}, "conductivity_mass_in_electron_masses": {"300 K": [0.16, 0.2, 0.26, null], "600 K": [0.21, 0.23, 0.27, null], "900 K": [0.24, 0.25, 0.28, null]}, "seebeck_mass_in_electron_masses": {"300 K": [0.18, 0.22, 0.44, null], "600 K": [0.26, 0.29, 0.43, null], "900 K": [0.34, 0.36, 0.44, null]}, "highest_power_factor_over_relaxation_time_1e10_W_per_m_K2_s": {"300 K": 3.8, "600 K": 13, "900 K": 23}, "doping_at_that_power_factor_per_cm3": {"300 K": 1e+20, "600 K": 1e+20, "900 K": 2e+20}, "seebeck_coefficient_at_that_power_factor_microvolt_per_K": {"300 K": 58, "600 K": 99, "900 K": 125}, "with_a_coefficient_of_at_least_100_microvolt_per_K": {"highest_power_factor_over_relaxation_time_1e10_W_per_m_K2_s": {"300 K": 2.6, "600 K": 13}, "doping_at_that_power_factor_per_cm3": {"300 K": 2e+19, "600 K": 1e+20}, "seebeck_coefficient_at_that_power_factor_microvolt_per_K": {"300 K": 100, "600 K": 101}}, "gap_of_these_bands_eV": 0.65}, "structure": {"cell": {"a": 4.607, "c": 8.91}, "sites": [["Ba", "2a", 0, 0, 0], ["Ag", "2c", "1/3", "2/3", 0.25], ["As", "2d", "1/3", "2/3", 0.75]], "relaxed_in": "r²SCAN+rVV10", "starting_structure": "a measured one from the Crystallography Open Database"}, "ground_state": {"method": "r²SCAN+rVV10", "program": "dft", "energy_above_hull_meV_per_atom": 0, "magnetic_order": "none"}, "notes_on_the_results": {"notes": ["The bands are r²SCAN's, corrected by a fit to HSE06's own levels at 42 k-points. Near the edges the fit misses a point that is left out of it by about 7 meV, on average.", "The bands have a gap of 0.65 eV, against a gap of 0.36 eV in r²SCAN with spin–orbit coupling. HSE06 was made self-consistent on a thin k-mesh, which can widen a narrow gap by about 0.05 eV.", "Within 0.3 eV of their top, the valence bands have maxima at Γ (one valley) and at Γ (one valley, 0.12 eV lower).", "The sums count the calculated bands' states within 1.2 eV of the band edges, with BoltzTraP2's limit on the Fermi function's argument (fd._FD_XMAX) set to 60. For the second set, our script finds the mean squared velocity at each energy in bins of 0.005 meV, on up to eight randomly shifted k-meshes.", "BoltzTraP2 interpolated the bands from 265 k-points that symmetry leaves distinct, and misses further points near the edges by about 1 meV. The crystal's lattice planes lie up to 8.9 Å apart, so each k-point near a band edge was put on a line of 20 across the zone, at right angles to those planes. As a check, the sums were repeated with lines of half as many, and with a Fourier series that is smoother from one line to the next, each time with other random shifts. That changes the given tables of Seebeck coefficients and conductivities by 4% or less, with a coefficient's size taken as at least 86 μV/K and at most 500.", "The undoped crystal's own electrons and holes change the coefficient by 10 μV/K or more up to 10¹⁸ per cm³ at 900 K, and the second set's often at heavier doping and lower temperature too. Those values hang on the gap, and on giving electrons and holes the same relaxation time.", "The undoped values hang on the gap, and the coefficient above all on the assumption that electrons and holes have the same relaxation time. At 300 K the two sets disagree even in its sign, so the bands alone don't settle it. At 300 and 600 K they hold only for a perfect crystal, since a real one's defects can outnumber so few carriers.", "A null Seebeck coefficient at one doping is where the Fermi level would lie over 0.5 eV beyond the gap, which wasn't calculated.", "The highest power factor is sought among the dopings of 10¹⁷ to 10²¹ per cm³ that give the coefficient the carriers' own sign, and leave the Fermi level within 0.5 eV of the gap. At 300 and 600 K its coefficient is under 100 μV/K in size, so the carriers' own conduction of heat would leave a poor thermoelectric.", "The remaining notes are on the crystal's structure and ground state.", "In r²SCAN+rVV10, a gap as narrow as this crystal's is often half the real one, or less."]}, "run_times": {"this_property": ["r²SCAN single point, 2 runs (6 atoms): 6 s (75 k-points) and 8 s (320 k-points) on 4 vCPUs (AMD EPYC).", "r²SCAN single point with band energies, 2 runs (6 atoms, 196 k-points): 8 s (bands at 3 k-points) and 19 s (bands at 76 k-points) on 4 vCPUs (AMD EPYC).", "r²SCAN+SOC single point with band energies, 4 runs (6 atoms, 196 k-points): from 9 s (bands at 30 k-points) to 49 s (bands at 88 k-points) on 16 vCPUs, summing to 2.0 min.", "r²SCAN+SOC single point with band energies, 5 runs (6 atoms, 196 k-points): from 14 s (bands at 8 k-points) to 27 s (bands at 12 k-points) on 4 vCPUs (AMD EPYC), summing to 98 s.", "Gaussian-process model of a hybrid's correction to the bands, 3 runs: 1 s each on 4 vCPUs, summing to 3 s.", "HSE06+SOC single point with band energies, 2 runs (6 atoms, 32 k-points, light settings): 59 s (bands at 15 k-points) and 81 s (bands at 19 k-points) on 16 vCPUs (AMD EPYC).", "BoltzTraP2, band interpolation and Boltzmann transport, 3 runs (6 atoms, 7 bands): from 20 s to 33 s (both of those: 265 irreducible k-points) on 4 vCPUs (AMD EPYC), summing to 77 s.", "BoltzTraP2, band interpolation and search for valleys (6 atoms, 7 bands, 96 irreducible k-points): 11 s on 4 vCPUs (AMD EPYC).", "Together these used 85 vCPU-minutes."]}}